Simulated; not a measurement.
{"formula": "La2PtSn3", "space_group": "Pmm2", "property": "plasma frequency and Fermi velocity", "method": {"name": "r²SCAN", "program": "The DFT code and BoltzTraP2 26.3.1", "known_error": "In our tests on 28 metals, its plasma frequencies missed the measured ones by 13% in the median and were mostly too high, most of all in the magnets Fe and FeSn, at 1.7 and 2.6 times the measured."}, "notes": ["BoltzTraP2 interpolated the bands from 544 irreducible k-points. The sums over the Fermi surface are at 300 K, without spin–orbit coupling. The plasma frequency is Drude's, unscreened. All electrons are taken to have one mean free path λ, which isn't calculated. Correlations that make electrons heavier are left out."], "structure": {"cell": {"a": 4.399, "b": 4.804, "c": 7.933}, "sites": [["La", "1a", 0, 0, 0], ["La", "1b", 0, 0.5, 0.4786], ["Pt", "1c", 0.5, 0, 0.2967], ["Sn", "1c", 0.5, 0, 0.6271], ["Sn", "1d", 0.5, 0.5, 0.1662], ["Sn", "1d", 0.5, 0.5, 0.8123]], "relaxed_in": "r²SCAN", "starting_structure": "a calculated one from the Alexandria database"}, "values": {"plasma_frequency_eV": 2.65, "rms_fermi_velocity_1e5_m_per_s": 4.05, "resistivity_times_mean_free_path_1e-16_ohm_m2": 31.5, "lowest_plasma_frequency_eV": 2.24, "highest_plasma_frequency_eV": 2.95, "resistivity_times_mean_free_path_along_best_axis_1e-16_ohm_m2": 26.0, "resistivity_times_mean_free_path_along_worst_axis_1e-16_ohm_m2": 43.8}, "ground_state": {"method": "r²SCAN", "program": "dft", "energy_above_hull_meV_per_atom": 63, "magnetic_order": "none"}, "notes_on_the_results": {"notes": ["The plasma frequency is 2.95 eV along b, 2.72 along a and 2.24 along c, with a root mean square of 2.65. On their own k-mesh, these sums have 0.46 states per eV and atom at the Fermi level.", "The resistivity times λ is 26.0 × 10⁻¹⁶ Ω m² along a, 29.4 along b and 43.8 along c, with a harmonic mean of 31.5."]}, "run_times": {"this_property": ["r²SCAN single point with band energies (6 atoms, 280 k-points, bands at 90 k-points): 40 s on 4 vCPUs (Intel Xeon).", "r²SCAN single point with band energies, 4 runs (6 atoms, 280 k-points): from 11 s (bands at 210 k-points) to 34 s (bands at 320 k-points) on 16 vCPUs (Intel Xeon), summing to 79 s.", "BoltzTraP2, band interpolation and Boltzmann transport, 3 runs (6 atoms, 4 bands): from 4 s (90 irreducible k-points) to 7 s (544 irreducible k-points) on 4 vCPUs (AMD EPYC), summing to 16 s.", "Together these used 25 vCPU-minutes."]}}